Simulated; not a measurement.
{"material": "amorphous Sb₂₃Ge₁₄Se₆₃", "nominal_atomic_percent": {"Ge": 14.0, "Sb": 23.0, "Se": 63.0}, "how_its_cells_were_made": "A learned potential (a NEP) cooled 6 melts of about 100 atoms (starting temperature 1200 K) at 0.7 K/ps, under 0.3 GPa, and another, PET-MAD, annealed them. VASP, in r²SCAN+rVV10 without spin, then relaxed each glass's atoms and volume at 0 K. The melts were cooled under a load, which was chosen to bring six trial glasses near their measured densities. So fast a quench leaves more disorder than a real glass has, and the composition may really crystallise or unmix.", "cell": "Number 5 of 6. One cell's values scatter about the glass's.", "atoms_in_the_cell": {"Ge": 14, "Sb": 22, "Se": 61}, "structure": {"method": "A learned potential's quench, last relaxed in r²SCAN+rVV10 by our DFT code.", "cubic_cell_side_angstrom": 14.384, "positions_angstrom": {"Ge": [[13.55, 2.63, 10.17], [2.92, 8.93, 9.73], [13.49, 10.59, 0.05], [9.37, 3.68, 3.03], [13.15, 5.86, 8.35], [13.1, 2.87, 13.91], [6.35, 12.88, 6.65], [2.56, 11.62, 0.81], [7.04, 4.17, 8.7], [7.66, 7.91, 11.95], [12.1, 2.22, 3.03], [0.21, 14.29, 4.37], [0.23, 10.69, 3.61], [3.25, 0.12, 5.12]], "Sb": [[5.95, 2.48, 2.16], [3.56, 5.23, 9.93], [9.81, 12.77, 8.26], [10.32, 0.68, 13.02], [1.63, 4.15, 1.72], [11.16, 9.5, 11.9], [3.04, 1.88, 9.7], [10.4, 7.21, 6.76], [7.14, 2.05, 12.73], [3.61, 12.28, 8.75], [3.12, 9.55, 5.75], [7.19, 10.52, 9.55], [9.51, 9.52, 3.65], [0.64, 11.27, 11.3], [13.47, 13.78, 8.7], [1.61, 4.59, 5.82], [9.82, 3.13, 6.88], [2.11, 7.71, 2.63], [6.78, 7.62, 2.62], [3.43, 0.65, 13.44], [5.9, 2.9, 5.56], [5.61, 10.01, 14.04]], "Se": [[11.26, 11.15, 13.98], [9.31, 4.87, 8.75], [13.33, 1.81, 5.03], [4.41, 13.09, 0.57], [9.4, 6.29, 11.82], [12.0, 7.91, 8.72], [8.55, 13.4, 6.03], [5.23, 13.35, 4.56], [4.55, 4.12, 3.59], [8.16, 0.34, 0.06], [8.52, 4.61, 5.05], [5.83, 10.64, 7.17], [9.48, 10.21, 8.33], [3.61, 1.93, 6.55], [12.75, 4.82, 10.5], [0.49, 9.17, 5.43], [5.6, 5.04, 7.0], [7.48, 1.97, 7.95], [6.73, 7.97, 9.75], [0.79, 2.43, 8.43], [0.52, 5.72, 3.63], [2.42, 3.59, 11.63], [13.18, 12.59, 3.53], [13.36, 1.23, 1.27], [11.57, 4.52, 2.7], [9.25, 7.71, 1.81], [14.08, 9.14, 12.64], [11.57, 8.6, 4.91], [3.09, 6.09, 0.86], [11.98, 12.61, 6.93], [6.15, 10.15, 2.15], [7.78, 4.21, 1.36], [0.85, 9.88, 9.09], [8.85, 1.2, 10.96], [11.06, 7.22, 13.18], [8.51, 10.08, 12.33], [5.33, 0.47, 11.73], [2.47, 11.34, 3.17], [12.02, 5.05, 6.37], [5.64, 13.89, 8.68], [3.0, 9.52, 14.24], [9.89, 1.37, 3.29], [14.09, 1.49, 12.21], [12.74, 12.38, 10.8], [3.85, 8.02, 7.78], [10.83, 3.23, 13.49], [1.45, 13.32, 6.17], [2.09, 0.7, 3.1], [6.06, 7.45, 13.66], [4.42, 2.88, 0.12], [4.17, 10.71, 10.76], [0.5, 12.55, 0.03], [6.07, 4.64, 10.8], [2.24, 13.88, 10.51], [11.76, 1.29, 9.26], [2.83, 7.24, 11.4], [14.27, 4.87, 14.26], [1.01, 6.29, 7.63], [13.49, 9.3, 2.03], [7.57, 8.42, 4.99], [3.96, 7.48, 4.43]]}}, "density": {"method": "The volume that VASP's r²SCAN+rVV10 gave after the learned potential's quench.", "known_error": "It was about 4% under the measured density in 32 chalcogenide glasses and films.", "g_per_cm3": 4.75}, "thermal_conductivity": {"method": "Calculated by the harmonic theory of Allen and Feldman, in r²SCAN+rVV10 without spin, by our plane-wave PAW DFT code. That relaxed the cell's atoms again at its volume, to 0.003 eV/Å, and found its force constants by perturbation theory, at 300 eV and Γ. They were interpolated to 4×4×4 wavevectors, with the long-ranged forces of the Born charges. A mode's diffusivity sums its couplings to the others by the heat flux, and we gave that sum's delta function a Gaussian's standard deviation of 0.37 meV, which is four spacings of the lower half of the modes. The modes have Bose–Einstein statistics, and the structure is frozen at every temperature. Anharmonicity, the long free paths of sound waves, any electrons' heat and a film's interfaces are left out.", "known_error": "It usually reads low, and it failed its check on changes. For about 35 chalcogenide glasses and films at room temperature, it gave a median of about 0.75 of the measured value, and 0.6 to 1.15 for eight in ten. Most bulk selenides read about 0.7, as did Ge₂Sb₂Te₅, the best-measured film, while one laboratory's films and two Te-rich glasses mostly read high. It followed the changes among bulk Ge–Ga–Se glasses, but among like tellurides it did worse than assuming none. Other temperatures are unchecked, and many such glasses soften or crystallise below 600 K.", "at_300_k_w_per_m_k": 0.157, "along_x_y_and_z_at_300_k_w_per_m_k": [0.185, 0.124, 0.163], "by_temperature_w_per_m_k": {"100 K": 0.142, "150 K": 0.151, "200 K": 0.154, "250 K": 0.156, "300 K": 0.157, "400 K": 0.158, "500 K": 0.159, "600 K": 0.159}}, "dielectric_response": {"method": "Perturbation theory in r²SCAN+rVV10 by our DFT code, on one shifted k-point, with the ions' part from the harmonic modes at Γ. One soft mode can dominate that part in a cell.", "known_error": "These weren't checked against measurements, and defect levels in a quenched cell's gap can inflate them. In 99 chalcogenide cells the electronic constant was a median 6% above that of a method in VASP, and the static one 9%. In this cell, the program warned that the k-points may be too few for this response.", "electronic_dielectric_constant": 8.31, "static_dielectric_constant": 13.9, "mean_born_charges_e": {"Ge": 2.54, "Sb": 2.65, "Se": -1.54}}, "run_times": ["r²SCAN+rVV10 relaxation, perturbation theory with a field and Allen–Feldman sums in our DFT code (97 atoms): 1,113 s on 16 vCPUs (AMD EPYC)."]}